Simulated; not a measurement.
{"formula": "Y2ScPt7P3", "space_group": "I-4m2", "property": "Bader charges", "method": {"name": "r²SCAN, with Bader's analysis of the density", "program": "our DFT code", "known_error": "In our tests on over 100 crystals, our DFT code's and VASP's mean charges of an element differed by 0.01 e in the median, and by about 0.3 e at most, in perchlorates, where our DFT code's match a calculation with all the electrons."}, "notes": ["Sites are numbered by element in the order of the structure's list, and are given only where an element's atoms differ by 0.05 e or more.", "A Bader charge is not an oxidation state: in a salt it's usually smaller, and in an alloy it also counts how the atoms share the space.", "Our own script averages the atoms' charges, and gives any maximum of the density on a bond between two like atoms of a non-metal or metalloid to those atoms.", "Electrons between the atoms, as in an electride, count as an atom's unless the density has a maximum there.", "The values leave out spin–orbit coupling."], "structure": {"cell": {"a": 4.063, "c": 26.842}, "sites": [["Y", "4e", 0, 0, 0.167], ["Sc", "2a", 0, 0, 0], ["Pt", "2b", 0, 0, 0.5], ["Pt", "4e", 0, 0, 0.291], ["Pt", "4f", 0, 0.5, 0.0747], ["Pt", "4f", 0, 0.5, 0.5753], ["P", "2c", 0, 0.5, 0.25], ["P", "4e", 0, 0, 0.3775]], "relaxed_in": "r²SCAN", "starting_structure": "a calculated one, made by putting other elements into a structure from the Materials Project or the Crystallography Open Database and relaxing it with the learned potential PET-OMat"}, "values": {"mean_charges_e": {"Y": 1.88, "Sc": 1.75, "Pt": -0.7, "P": -0.2}, "charges_of_unlike_sites_e": {"Pt1": -0.66, "Pt2": -0.94, "Pt3": -0.59, "Pt4": -0.6, "P1": -0.32, "P2": -0.13}, "mean_basin_volumes_Å3": {"Y": 14.3, "Sc": 9.4, "Pt": 20.1, "P": 14.4}}, "ground_state": {"method": "r²SCAN", "program": "our DFT code", "energy_above_hull_meV_per_atom": 0, "magnetic_order": "none"}, "run_times": {"this_property": ["Our DFT code, r²SCAN single point with Bader charges (13 atoms, 400 k-points): 48 s on 4 vCPUs (AMD EPYC)."]}}